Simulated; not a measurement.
{"formula": "InGaVF6", "space_group": "P312", "property": "lattice thermal conductivity", "of": {"temperature_K": 300}, "method": {"name": "the phonons' Boltzmann equation with three-phonon, four-phonon and isotope scattering but none by spins, and wave-like tunnelling between branches, on forces from r²SCAN+U", "program": "The DFT code, phono3py 4.13 and FourPhonon 1.3, with our own scripts for the force constants", "known_error": "In our test of r²SCAN near 300 K on 7 crystals with such strongly damped phonons, it was typically a factor of 1.4 from the measured value, and mostly too low. None of those was a metal or a magnet, or held hydrogen."}, "notes": ["The crystal is taken as perfectly ordered, and any mixing of its elements on one kind of site, as in a solid solution, would usually lower the conductivity, and greatly if their masses differ widely.", "The conductivity is a mean over directions, for the perfect lattice as it is at 0 K, whether or not that survives to this temperature.", "The force constants were fitted to the forces in 78 randomly displaced supercells, with Born charges found by perturbation theory with PBEsol+U, on the crystal as relaxed in that, with a U of 2.4 eV on V.", "The strongest bonds set the cubic forces' share, which says little of a loosely held atom.", "The carriers' medians are weighted by the heat that each mode carries, and that of the free path needn't be the product of the other two. These medians follow whichever modes still carry the heat, so more scattering can raise them.", "The carriers' speed along a direction is only its part that way, and the figures that name no direction are of the mean.", "Branches are counted from the lowest at each wavevector.", "The phonons' mesh has 1,089 wavevectors, and a listed mode's share of the heat is that of all its equivalent wavevectors together. The modes nearest Γ also stand for the longer waves that the mesh misses, so their shares, and those of the lowest frequencies, depend on the mesh. The four-phonon rates are sampled at random, so the lifetime and share of a mode that is scattered mostly that way can be far off.", "Tunnelling between branches is in the conductivity, and is left out of the shares of the heat and of the medians.", "The heat capacity and the diffusivity too are the vibrations' alone.", "Wavevectors q are in the reciprocal axes of the conventional cell.", "The remaining notes are on the crystal's structure and ground state.", "In our tests on five chlorides and bromides, the gap in r²SCAN with a U was up to 1.5 eV too narrow. We have tested no fluoride, whose gap may be several eV too narrow.", "r²SCAN+U can choose the wrong magnetic order, or give one to a crystal that really has none."], "caution": "Some of these results are doubtful; see the notes after them.", "values": {"conductivity_W_per_m_K": 1.0, "conductivity_by_axis_W_per_m_K": {"a": 1.3, "b": 1.3, "c": 0.48}, "isotopically_pure_conductivity_W_per_m_K": 1.0, "conductivity_in_100_nm_grains_W_per_m_K": 0.99, "conductivity_by_axis_within_one_100_nm_grain_W_per_m_K": {"a": 1.3, "b": 1.3, "c": 0.46}, "frequency_below_which_heat_is_carried_in_100_nm_grains_cm-1": {"50%": 90, "90%": 262}, "percent_of_heat_by_the_lowest_three_branches_in_100_nm_grains": 35, "lattice_thermal_diffusivity_mm2_per_s": 0.48, "isochoric_heat_capacity_MJ_per_m3_K": 2.17, "heat_carriers": {"median_free_path_nm": 2.0, "median_speed_km_per_s": 1.6, "median_lifetime_ps": 1.3, "percent_of_heat_capacity_that_carries_half_the_heat": 7.1}, "heat_carriers_along_the_best_direction": {"median_speed_km_per_s": 1.3, "median_lifetime_ps": 1.2, "percent_of_heat_capacity_that_carries_half_the_heat": 4.2}, "heat_carriers_along_the_worst_direction": {"median_speed_km_per_s": 1.1, "median_lifetime_ps": 3.2, "percent_of_heat_capacity_that_carries_half_the_heat": 0.83}, "frequency_below_which_heat_is_carried_cm-1": {"50%": 85, "90%": 261}, "percent_of_heat_by_frequency_cm-1": {"0 to 50": 39, "50 to 100": 17, "100 to 150": 15, "150 to 200": 7, "200 to 250": 10, "250 to 300": 5, "300 to 350": 1, "350 to 400": 2, "over 400": 3}, "percent_of_heat_by_branch": {"1": 12, "2": 13, "3": 14, "4": 2, "5": 5, "6": 9, "7 to 27": 45}, "modes_that_carry_the_most_heat": [{"branch": 3, "at": "q = (1/11, 0, 0)", "equivalent_wavevectors": 6, "frequency_cm-1": 28, "speed_km_per_s": 4.1, "lifetime_ps": 11, "percent_of_heat": 6.1}, {"branch": 3, "at": "q = (1/11, 0, 1/9)", "equivalent_wavevectors": 12, "frequency_cm-1": 32, "speed_km_per_s": 3.5, "lifetime_ps": 4.4, "percent_of_heat": 3.1}, {"branch": 2, "at": "q = (1/11, 0, 0)", "equivalent_wavevectors": 6, "frequency_cm-1": 13, "speed_km_per_s": 2.0, "lifetime_ps": 20, "percent_of_heat": 2.6}, {"branch": 1, "at": "q = (1/11, 0, 1/9)", "equivalent_wavevectors": 12, "frequency_cm-1": 15, "speed_km_per_s": 1.8, "lifetime_ps": 9.4, "percent_of_heat": 1.9}, {"branch": 2, "at": "q = (1/11, 0, 1/9)", "equivalent_wavevectors": 12, "frequency_cm-1": 16, "speed_km_per_s": 1.6, "lifetime_ps": 11, "percent_of_heat": 1.8}, {"branch": 2, "at": "q = (1/11, 1/11, 0)", "equivalent_wavevectors": 6, "frequency_cm-1": 22, "speed_km_per_s": 1.9, "lifetime_ps": 13, "percent_of_heat": 1.2}, {"branch": 2, "at": "q = (2/11, −1/11, 1/9)", "equivalent_wavevectors": 6, "frequency_cm-1": 22, "speed_km_per_s": 1.7, "lifetime_ps": 16, "percent_of_heat": 1.1}, {"branch": 1, "at": "q = (1/11, 0, 2/9)", "equivalent_wavevectors": 12, "frequency_cm-1": 22, "speed_km_per_s": 1.7, "lifetime_ps": 6.2, "percent_of_heat": 0.8}], "heat_capacity_weighted_anharmonic_linewidth_percent_of_frequency": 4.8, "that_linewidth_without_four_phonon_scattering_percent": 2.3, "cubic_forces_at_classical_thermal_displacements_percent_of_harmonic": 21, "four_phonon_percent_of_heat_carrying_phonons_scattering": 31, "tunnelling_percent_of_conductivity": 23}, "structure": {"cell": {"a": 5.356, "c": 5.915}, "sites": [["In", "1a", 0, 0, 0], ["Ga", "1d", "1/3", "2/3", 0.5], ["V", "1f", "2/3", "1/3", 0.5], ["F", "6l", 0.0262, 0.384, 0.3212]], "relaxed_in": "r²SCAN+U (U = 1 eV on V)", "starting_structure": "a calculated one from the Alexandria database"}, "ground_state": {"method": "r²SCAN+U", "program": "dft", "energy_above_hull_meV_per_atom": 40, "magnetic_order": "antiferromagnetic", "kind_of_order_is_decided_in_this_method": false}, "notes_on_the_results": {"notes": ["The forces are those of the antiferromagnetic state that was calculated, at 0 K. Its spins then have less symmetry than the crystal, so the fit averages the force constants over their domains, and misses the harmonic forces by 1.9%. Heat that the spins carry is left out, and so is their scattering of phonons. That scattering would lower the lattice's part, above all where the spins are disordered. In our test at 300 K, MnF₂, MnO and MnTe, and NiO and Fe₂O₃ with a U, came out at 0.7 to 1.4 times their measured conductivities, but Cr₂O₃ at 3.4 times.", "The conductivity would be 55% higher without four-phonon scattering, and unchanged in the relaxation-time approximation.", "Our own correction for the longest sound waves, which phono3py's mesh samples poorly, gives 5% of the conductivity.", "The grains' walls are taken to scatter every phonon. The conductivity in grains includes 0.24 W/(m K) of tunnelling, which was calculated again with the walls' scattering added to the modes' widths. The values by axis within one grain include tunnelling.", "Tunnelling isn't calculated again for the mean values without four-phonon scattering and with one isotope of each element, but is held at 0.24 W/(m K).", "By the fitted force constants, the lowest optical mode at Γ is 54 cm⁻¹, moving the atoms mostly perpendicular to c, with 67% of its kinetic energy on In and 18% on F; and the lowest mode of the waves that double the cell, at L, is 33 cm⁻¹, with 66% of its kinetic energy on In, 14% on F and 13% on Ga. Under 40 cm⁻¹ the fit can be off by tens of cm⁻¹, and can hide a weak instability. A mode can be low because its atoms are heavy, so these shares needn't show which atom is held most loosely.", "At 300 K its phonons are strongly damped. Heat then also shifts their frequencies, which is left out, and can change the value by a third or more.", "A separate calculation of its harmonic spectrum, by frozen waves, found no imaginary mode at its own wavevectors.", "The remaining notes are on the crystal's structure and ground state.", "The magnetic order is undecided, since the lowest states are too close to rank with confidence.", "The gap depends on the order: in r²SCAN+U and on the same k-points, another state, with a net moment of 3.0 μB per formula unit, has a gap that is 0.07 eV narrower."]}, "run_times": {"this_property": ["Drawing of randomly displaced supercells: 2 s on 4 vCPUs (AMD EPYC).", "r²SCAN+U single point, 82 runs (spin-polarised): from 12 s (54 atoms, 4 k-points) to 58 s (90 atoms, 2×2×2 k-mesh) on 16 vCPUs (AMD EPYC), summing to 37 min.", "PBEsol+U single point (18 atoms, 36 k-points, spin-polarised): 15 s on 4 vCPUs (AMD EPYC).", "PBEsol+U relaxation, 2 runs (18 atoms, spin-polarised): 19 s (36 k-points, 6 steps) and 21 s (147 k-points, 2 steps) on 16 vCPUs (AMD EPYC).", "PBEsol+U single point with band energies, 2 runs (18 atoms, 147 k-points, spin-polarised): 26 s (bands at 15 k-points) and 34 s (bands at 80 k-points) on 16 vCPUs (AMD EPYC).", "PBEsol+U DFPT permittivity and Born charges with their ground state (18 atoms, 45 k-points, further k-points of its own for the field's response, spin-polarised): 47 s on 16 vCPUs (AMD EPYC).", "phono3py and FourPhonon, phonon Boltzmann transport with three-phonon scattering and randomly sampled four-phonon processes, after a fit of force constants to given forces (9 atoms, 1,089 three-phonon q-points): 4.9 min on 16 vCPUs (AMD EPYC).", "Together these used 12 vCPU-hours."]}}